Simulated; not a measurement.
{"formula": "Ba6OSe3S2", "space_group": "C2/m", "property": "Seebeck coefficient against doping and temperature", "of": {"carriers": "holes"}, "method": {"name": "Boltzmann equation at a constant relaxation time, on r²SCAN's bands with spin–orbit coupling and without rVV10", "program": "The DFT code and BoltzTraP2 26.3.1", "known_error": "In our only tests with gaps over 1 eV in r²SCAN, on three oxides and TiCoSb, whose gaps reach 2.2 eV, it fell short of all 14 measured coefficients, typically by a third. Our checks add no k-points between the lines that a note describes, so a value can occasionally be off by several times what they show, above all where many bands cross near an edge, as in a supercell."}, "notes": ["Each mass is that of one parabolic band with as many holes and the same conductivity or Seebeck coefficient.", "The values without an axis are for grains of all orientations side by side. In so low a symmetry the axes are the conductivity's principal ones, which are found anew at each doping and temperature.", "While one sign of carrier conducts, the coefficient depends on how the relaxation time changes with energy, and not on its length. The second set of values has scattering in proportion to the density of states, which in doped crystals missed measurements by more, nearly always falling short, and sometimes had the wrong sign.", "Doping only moves the Fermi level in the static crystal's bands, which is crude at 10²¹ per cm³. Phonon drag and polarons are left out, and whether the crystal can be so doped or so heated isn't calculated.", "The remaining notes are on the crystal's structure and ground state.", "The gap in r²SCAN+rVV10 is typically 20 to 30% too narrow, by our tests."], "structure": {"cell": {"a": 19.565, "b": 4.5, "c": 9.032, "beta": 103.54}, "sites": [["Ba", "4i", 0.1526, 0, 0.0807], ["Ba", "4i", 0.1689, 0, 0.5812], ["Ba", "4i", 0.4999, 0, 0.7749], ["O", "2a", 0, 0, 0], ["Se", "2c", 0, 0, 0.5], ["Se", "4i", 0.3305, 0, 0.1628], ["S", "4i", 0.3362, 0, 0.6701]], "relaxed_in": "r²SCAN+rVV10", "starting_structure": "a calculated one from the Alexandria database"}, "values": {"net_doping_per_cm3": [1e+18, 1e+19, 1e+20, 1e+21], "seebeck_coefficient_microvolt_per_K": {"300 K": [510, 319, 168, 87], "600 K": [674, 477, 291, 142], "900 K": [752, 554, 359, 181]}, "seebeck_coefficient_with_scattering_by_density_of_states_microvolt_per_K": {"300 K": [407, 216, 68, 8], "600 K": [540, 343, 161, 41], "900 K": [626, 429, 236, 79]}, "seebeck_coefficient_by_axis_microvolt_per_K": {"best conducting": {"300 K": [502, 310, 156, null], "600 K": [658, 461, 276, 151], "900 K": [737, 539, 344, 190]}, "second": {"300 K": [512, 322, 176, null], "600 K": [687, 490, 304, 133], "900 K": [764, 566, 370, 168]}, "third": {"300 K": [523, 332, 178, 85], "600 K": [682, 484, 297, 142], "900 K": [757, 559, 364, 185]}}, "conductivity_over_relaxation_time_1e18_per_ohm_m_s": {"300 K": [0.028, 0.28, 2.5, 19], "600 K": [0.021, 0.21, 2.0, 16], "900 K": [0.016, 0.16, 1.6, 14]}, "conductivity_over_relaxation_time_by_axis_1e18_per_ohm_m_s": {"best conducting": {"300 K": [0.038, 0.37, 3.2, 21], "600 K": [0.025, 0.25, 2.4, 18], "900 K": [0.018, 0.18, 1.8, 15]}, "second": {"300 K": [0.027, 0.26, 2.3, 21], "600 K": [0.021, 0.21, 2.1, 18], "900 K": [0.017, 0.17, 1.7, 14]}, "third": {"300 K": [0.02, 0.2, 1.9, 16], "600 K": [0.016, 0.16, 1.6, 13], "900 K": [0.013, 0.13, 1.3, 11]}}, "fermi_level_below_the_valence_band_top_eV": {"300 K": [-0.08, -0.02, 0.06, 0.19], "600 K": [-0.25, -0.13, 0.0, 0.16], "900 K": [-0.45, -0.27, -0.09, 0.11]}, "conductivity_mass_in_electron_masses": {"300 K": [0.99, 1.0, 1.1, 1.5], "600 K": [1.3, 1.3, 1.4, 1.7], "900 K": [1.8, 1.8, 1.8, 2.1]}, "seebeck_mass_in_electron_masses": {"300 K": [1.1, 1.2, 1.6, 3.1], "600 K": [2.0, 2.0, 2.2, 2.8], "900 K": [2.5, 2.5, 2.5, 2.7]}, "highest_power_factor_over_relaxation_time_1e10_W_per_m_K2_s": {"300 K": 14, "600 K": 33, "900 K": 44}, "doping_at_that_power_factor_per_cm3": {"300 K": 1e+21, "600 K": 1e+21, "900 K": 1e+21}, "seebeck_coefficient_at_that_power_factor_microvolt_per_K": {"300 K": 87, "600 K": 142, "900 K": 181}, "with_a_coefficient_of_at_least_100_microvolt_per_K": {"highest_power_factor_over_relaxation_time_1e10_W_per_m_K2_s": {"300 K": 13}, "doping_at_that_power_factor_per_cm3": {"300 K": 6e+20}, "seebeck_coefficient_at_that_power_factor_microvolt_per_K": {"300 K": 100}}, "gap_of_these_bands_eV": 2.16}, "ground_state": {"method": "r²SCAN+rVV10", "program": "dft", "energy_above_hull_meV_per_atom": 81, "magnetic_order": "none"}, "notes_on_the_results": {"notes": ["The bands have a gap of 2.16 eV, against a gap of 2.26 eV without spin–orbit coupling.", "Within 0.3 eV of their top, the valence bands have maxima at Γ (one valley), at Γ (one valley, 0.09 eV lower), at the zone-boundary point k = (1, 0, 0) (one valley, 0.15 eV lower), at Γ (one valley, 0.19 eV lower) and further off at other points. Here k is in the reciprocal axes of the conventional cell. Valleys with a barrier of under 15 meV between them count as one. Where two bands cross, the interpolation can make the crossing look like a valley.", "The sums count the calculated bands' states within 1.2 eV of the band edges, with BoltzTraP2's limit on the Fermi function's argument (fd._FD_XMAX) set to 60. For the second set, our script finds the mean squared velocity at each energy in bins of 0.005 meV, on up to eight randomly shifted k-meshes.", "BoltzTraP2 interpolated the bands from 747 k-points that symmetry leaves distinct, and misses further points near the edges by about 1 meV. The crystal's lattice planes lie up to 9.5 Å apart, so each k-point near a band edge was put on a line of 12 across the zone, at right angles to those planes. As a check, the sums were repeated with lines of half as many, and with a Fourier series that is smoother from one line to the next, each time with other random shifts. That changes the given tables of Seebeck coefficients and conductivities by 2% or less, with a coefficient's size taken as at least 86 μV/K and at most 500. Any that it changes by over 5%, or doesn't give, is null, as is an axis's coefficient wherever its conductivity is. So is any mass or power factor that rests on one, or itself changes by over 10%, or whose best doping isn't settled.", "The highest power factor is sought among the dopings of 10¹⁷ to 10²¹ per cm³ that give the coefficient the carriers' own sign, and leave the Fermi level within 0.5 eV of the gap. At 300, 600 and 900 K it is still rising at one of those limits. At 300 K its coefficient is under 100 μV/K in size, so the carriers' own conduction of heat would leave a poor thermoelectric."]}, "run_times": {"this_property": ["r²SCAN single point, 2 runs (12 atoms): 11 s (24 k-points) and 27 s (108 k-points) on 4 vCPUs (AMD EPYC).", "r²SCAN single point with band energies, 2 runs (12 atoms, 24 k-points): 11 s (bands at 45 k-points) and 13 s (bands at 75 k-points) on 16 vCPUs (AMD EPYC).", "r²SCAN single point with band energies (12 atoms, 24 k-points, bands at 11 k-points): 15 s on 4 vCPUs (AMD EPYC).", "r²SCAN+SOC single point with band energies, 3 runs (12 atoms, 24 k-points): from 33 s (bands at 35 k-points) to 2.3 min (bands at 176 k-points) on 16 vCPUs (Intel Xeon), summing to 5.1 min.", "r²SCAN+SOC single point with band energies, 2 runs (12 atoms, 24 k-points): 1.8 min (bands at 202 k-points) and 3.8 min (bands at 203 k-points) on 16 vCPUs (Intel Xeon).", "BoltzTraP2, band interpolation and Boltzmann transport, 3 runs (12 atoms, 16 bands): from 16 s (534 irreducible k-points) to 21 s (747 irreducible k-points) on 4 vCPUs, summing to 57 s.", "BoltzTraP2, band interpolation and search for valleys (12 atoms, 16 bands, 348 irreducible k-points): 3 s on 4 vCPUs (AMD EPYC).", "Together these used 3.1 vCPU-hours."]}}